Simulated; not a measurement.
{"formula": "ZnBr2", "space_group": "I4_1/acd", "property": "point defect", "of": {"defect": "Li on Zn's site"}, "method": {"name": "r²SCAN+rVV10 supercell at one k-point, searched from several starting structures in PBEsol, corrected for its size, and set against HSE06's band edges", "program": "VASP 6.6.1, with our DFT code for the band edges and the permittivity, and pydefect 0.10.1 for the correction", "known_error": "Twenty-four acceptors' levels were 0.26 eV from measured ones on average, and mostly too deep; formation energies were 0.5 eV off for Schottky and Frenkel pairs, nearly all in halides, and a like calculation of neutral oxygen vacancies was 0.8 eV off."}, "notes": ["Charges from +1 to −1 were calculated, in a supercell of 48 atoms whose images lie 11.2 Å apart. There, at one mean-value k-point, away from Γ, VASP relaxed nine defect structures with PBEsol, and then, with r²SCAN+rVV10, the best at each charge that the defect held. A relaxation stops, often at its first step in the second functional, once it is predicted to gain under 4 meV more in the first or 8 meV in the second, and that gain is counted. One that runs out of steps may have up to 50 meV left. The size correction (after Kumagai and Oba) uses a static permittivity of 4.9 to 5.4 by axis.", "This Li has no valence electron left to give once the defect's charge is −1, so at +1 the further holes are on the host's atoms. Only the nearest neighbours are listed, so longer bonds may be left out. HSE06 often makes so wide a gap too narrow, by a few tenths of an eV or, in the widest, by over 2 eV, so levels may lie further from one edge or both than is given, and one just inside the true gap may be missed. The edges' error also passes into the formation energies of charged states, and of those with a shallow or localised carrier.", "The remaining notes are on the crystal's structure and ground state.", "The gap of a halide in r²SCAN+rVV10 is typically 25 to 35% too narrow, by our tests."], "caution": "Some of these results are doubtful; see the notes after them.", "structure": {"origin_choice": 2, "cell": {"a": 11.204, "c": 21.837}, "sites": [["Zn", "32g", 0.1159, 0.1244, 0.3128], ["Br", "16d", 0, 0.25, 0.0042], ["Br", "16e", 0.2429, 0, 0.25], ["Br", "32g", 0.0082, -0.0015, 0.8755]], "relaxed_in": "r²SCAN+rVV10", "starting_structure": "a measured one from the Crystallography Open Database"}, "values": {"host_band_gap_eV": 4.51, "stable_charges": [0, -1], "further_charges_may_be_stable": true, "transition_levels": [{"charges": "0/-1", "above_valence_band_eV": 0.82, "below_conduction_band_eV": 3.69}], "formation_energy_with_fermi_level_at_valence_band_top_eV": {"0": 2.25, "-1": 3.07}, "formation_energy_with_fermi_level_in_mid_gap_eV": 0.82, "growth_for_these_energies": {"favours_the_defect": "most", "chemical_potentials_from_elements_at_0_K_eV": {"Li": -2.4, "Zn": -0.87}, "in_equilibrium_with": ["Br₂ gas at 1000 K and 1 bar", "solid Li₂ZnBr₄ from the Materials Project"]}, "unpaired_electrons": {"0": 1, "-1": 0}, "capture_of_a_carrier": {"charge_before": 0, "captures": "electron", "zero_phonon_line_eV": 3.69, "relaxation_energy_eV": 1.15, "mean_phonon_energy_meV": 21, "huang_rhys_factor": 55.6, "classical_barrier_to_nonradiative_capture_eV": 1.41, "emission_peak_if_radiative_eV": 2.55, "emission_width_at_300_K_eV": 0.59}}, "ground_state": {"method": "r²SCAN+rVV10", "program": "our DFT code", "energy_above_hull_meV_per_atom": 0, "magnetic_order": "none"}, "notes_on_the_results": {"notes": ["Aligned by the mean electrostatic potential, HSE06's valence-band top lies 0.48 eV below r²SCAN+rVV10's, and its conduction-band bottom 0.30 eV above r²SCAN+rVV10's, whose gap is 3.73 eV with the supercell's settings. Unless it is said below, a deep level stays put while those edges move, so its depth changes by that edge's shift.", "At a charge of −1, it has 4 Br at 2.49 Å, where Zn had 4 Br at 2.41 Å. At a charge of 0, with one unpaired electron and 91% of the atoms' spin on two Br, it has 4 Br at 2.38 to 2.60 Å, where Zn had 4 Br at 2.41 Å, and lies 0.6 Å off the site. At a charge of +1, it has 4 Br at 2.39 to 2.64 Å, where Zn had 4 Br at 2.41 Å, and lies 0.7 Å off the site, and two Br have formed a bond of 2.85 Å.", "At a charge of 0 the defect can capture an electron from the conduction-band bottom, which frees 3.69 eV. The atoms then move, by 9.4 amu^½ Å in mass-weighted distance, and give 1.15 eV to phonons, so the emission peaks at 2.55 eV. Of that relaxation, 0.16 eV is the correction for the cell's size, mostly for the ions' polarisation beyond it. The motion and its forces are only those within the cell. By the forces that set off that motion, the phonons' mean energy is 21 meV, and so the Huang–Rhys factor is 56. That makes the band 0.36 eV wide at half its height in the cold, and 0.59 eV at 300 K. The two states' parabolas cross 1.4 eV up, which is the classical barrier to capture without light. Any error in HSE06's gap passes into these energies. Stiff modes rule the phonons' mean energy, so the Huang–Rhys factor is a lower bound. In our tests in GaN, this method's emission peaks were 0.15 to 0.9 eV too low.", "The energy at a charge of +1 turns on whether one of its orbitals shifts with a band edge from r²SCAN to HSE06, so neither that nor its levels are settled. Whether a charge more positive than 0 is stable isn't known, since that turns on an energy that this method can't give.", "These numbers aren't settled, and are only for information. With the Fermi level at the valence-band top, the formation energy came out at 2.23 eV at a charge of +1. Counted from the valence-band top, the runs put the level (+1/0) at 0.02 eV.", "Br₂ is taken as no richer than at 1000 K and 1 bar, and all else is at 0 K. With the Fermi level less than 1.44 eV below the conduction-band bottom its energy is below zero, so it would form until it had pushed the Fermi level back.", "Another form of this crystal is 1 meV per atom lower, so this one may be unstable to a distortion that this supercell can't hold."]}, "run_times": {"this_property": ["Our DFT code, r²SCAN single point (48 atoms, 2×2×2 k-mesh): 24 s on 4 vCPUs (AMD EPYC).", "Our DFT code, r²SCAN single point (48 atoms, 32 k-points): 14 s on 16 vCPUs (AMD EPYC).", "Our DFT code, r²SCAN single point with band energies, 3 runs (48 atoms): from 7 s (2×2×2 k-mesh, bands at 3 k-points) to 24 s (2×2×2 k-mesh, bands at 20 k-points) on 16 vCPUs (AMD EPYC), summing to 40 s.", "Our DFT code, HSE06 single point (48 atoms, 9 k-points): 2.9 min on 32 vCPUs (Intel Xeon).", "Our DFT code, r²SCAN DFPT Γ-point phonons, permittivity and Born charges with their ground state (48 atoms, 2×2×2 k-mesh, further k-points of its own for the field's response): 82 s on 16 vCPUs (AMD EPYC).", "pydefect, finite-size charge corrections, 10 runs: 1 to 3 s each on 4 vCPUs, summing to 20 s.", "Its runs, timed or not, include those on the perfect crystal, and any on an element, but not those behind its hull of competing phases."]}}